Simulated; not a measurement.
{"formula": "Bi2O2(SeO3)", "space_group": "Aem2", "property": "relaxed structure and ground state", "method": {"name": "BLYP", "program": "dft", "in_general": "The crystal is relaxed with density functional theory in a plane-wave PAW code, using BLYP, a GGA functional, with spin. DFT starts from a learned potential's guess (PET-MAD or PET-OMat) where that lies near the starting structure, and from the starting structure too where the guess goes far. A few collinear magnetic orders are tried wherever a moment survives, and the relaxation keeps the starting symmetry unless such an order lowers it. All this is at 0 K, for perfectly ordered crystals, without zero-point energy, spin–orbit coupling, a Hubbard U or long-range dispersion forces.", "caveats": ["Spin–orbit coupling, which is left out, may narrow this gap. In our tests on 266 insulators with bismuth, pooled over methods from PBE and r²SCAN to hybrids and G₀W₀, it took 0.45 eV off the gap in the median, and up to 1.7."]}, "structure": {"cell": {"a": 11.999, "b": 17.09, "c": 5.647}, "sites": [["Bi", "4c", 0.1185, 0.25, 0], ["Bi", "4c", 0.3653, 0.25, 0.464], ["Bi", "8d", 0.1047, 0.0852, 0.4552], ["Se", "8d", 0.3521, 0.0932, 0.9737], ["O", "4a", 0, 0, 0.2539], ["O", "4c", 0.1991, 0.25, 0.3527], ["O", "8d", 0.0161, 0.1595, 0.1817], ["O", "8d", 0.2401, 0.0526, 0.1191], ["O", "8d", 0.2844, 0.1584, 0.7802], ["O", "8d", 0.4154, 0.1545, 0.1842]], "relaxed_in": "BLYP", "starting_structure": "a measured one from the Crystallography Open Database", "before_relaxation": {"space_group": "Aem2", "cell": {"a": 11.425, "b": 16.244, "c": 5.487}, "sites": [["Bi", "4c", 0.1211, 0.25, 0], ["Bi", "4c", 0.3767, 0.25, 0.4642], ["Bi", "8d", 0.1106, 0.0854, 0.4611], ["Se", "8d", 0.3582, 0.0867, 0.9544], ["O", "4a", 0, 0, 0.2511], ["O", "4c", 0.2027, 0.25, 0.3631], ["O", "8d", 0.0123, 0.1619, 0.1891], ["O", "8d", 0.2312, 0.0565, 0.0801], ["O", "8d", 0.3046, 0.155, 0.7471], ["O", "8d", 0.4191, 0.1487, 0.1661]]}}, "values": {"volume_Å3_per_atom": 18.09, "density_g_per_cm3": 6.62, "formation_energy_eV_per_atom": -1.108, "band_gap_eV": 2.96, "least_direct_gap_eV": 3.04, "magnetic_order": "none"}, "measured": ["Measured at an unlisted temperature: a = 11.425 Å, b = 16.244 Å and c = 5.487 Å (Rademacher et al., Zeitschrift für Kristallographie - New Crystal Structures 216, 29, 2001; COD 8100904). The relaxed volume is 13.7% larger. In the measured cell, the relaxed fractional coordinates put every atom within 0.27 Å of its measured place."], "notes_on_the_results": {"notes": ["Relaxed Bi₂O₂(SeO₃): space group Aem2, 32 atoms in the primitive cell, 18.09 Å³ per atom, 6.62 g/cm³", "Neighbours: Bi1 has 7 O (3 at 2.21 to 2.23 and 4 at 2.82 to 2.87 Å) [BiO₃ trigonal pyramid]. Bi2 has 5 O (1 at 2.09, 2 at 2.35 and 2 at 2.57 Å). Bi3 has 8 O (5 at 2.23 to 2.56 and 3 at 3.01 to 3.10 Å). Se has 3 O (1 at 1.72 and 2 at 1.76 Å) [SeO₃ trigonal pyramid]. O1 has 4 Bi (2 at 2.23 and 2 at 2.56 Å, the nearest two 119° apart). O2 has 2 Bi at 2.09 and 2.21 Å (133° apart). O3 has 4 Bi (3 at 2.23 to 2.31 and 1 at 2.87 Å). O4 has 1 Se at 1.72 Å and 2 Bi at 2.56 and 3.01 Å. O5 has 1 Se at 1.76 Å and 2 Bi at 2.57 and 2.82 Å. O6 has 1 Se at 1.76 Å and 1 Bi at 2.35 Å (Se–O–Bi 139°). The shortest Bi–Bi distance is 3.78 Å.", "The strongest bonds, judged by their lengths, form layers, and the shortest contact between those is Bi–O at 3.34 Å.", "Formation energy: −1.108 eV per atom, from rhombohedral Bi (space group R-3m), trigonal Se (space group P3_121) and O₂ molecules.", "Magnetism: no moments survive from a start with parallel spins.", "Band gap (BLYP): 2.96 eV, indirect, from the zone-boundary point k = (0.5, 1, 0) to the zone-boundary point k = (0.5, 0, 0). The least direct gap is 3.04 eV, at the zone-boundary point k = (0.5, 0, 0). Spin–orbit coupling, which is left out, may narrow this gap. In our tests on 266 insulators with bismuth, pooled over methods from PBE and r²SCAN to hybrids and G₀W₀, it took 0.45 eV off the gap in the median, and up to 1.7. Here k is in the reciprocal axes of the conventional cell."]}, "run_times": {"this_calculation": ["The learned potential PET-MAD, first guess at the structure, which DFT may not use (32 atoms): 16 s on 4 vCPUs (AMD EPYC).", "BLYP single point (32 atoms, 16 k-points, spin-polarised): 48 s on 4 vCPUs (AMD EPYC).", "BLYP relaxation (32 atoms, 16 k-points, 13 steps): 2.0 min on 4 vCPUs (AMD EPYC).", "BLYP relaxation (32 atoms, 80 k-points, 2 steps): 22 s on 16 vCPUs (AMD EPYC).", "BLYP single point with band energies, 2 runs (32 atoms, 16 k-points): 18 s (bands at 28 k-points) and 34 s (bands at 21 k-points) on 16 vCPUs.", "Together these used 32 vCPU-minutes."]}}